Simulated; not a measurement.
{"formula": "Ba2In2O5", "space_group": "C2/c", "property": "phonon spectrum", "method": {"name": "harmonic phonons by finite displacements in r²SCAN", "program": "Our DFT code for the forces and phonopy 4.13 for the interpolation, with our own scripts for the force constants and sums", "known_error": "In our tests of r²SCAN, 11 of 136 crystals with a measured structure had an imaginary mode, and in 7 crystals whose lowest mode was at 20i to 73i cm⁻¹, VASP's lay within 9 cm⁻¹ of it."}, "notes": ["The force constants are from frozen waves at 6 distinct wavevectors, on a superlattice that is at least 11 Å across.", "The LO–TO splitting is from Born charges and ε∞ found by perturbation theory in our DFT code with r²SCAN.", "The optical frequencies at Γ are without the shift of the longitudinal modes.", "The zone's boundary is listed only where a wave doubles the cell.", "The dispersion's lines are in the reciprocal axes of the conventional cell, and run from Γ up to the wave that doubles the primitive cell. A point with * is interpolated, which is least sure for the lowest branches, and can make a real mode imaginary. At ζ = 0 the longitudinal modes have their shift for that direction.", "A negative frequency is an imaginary one.", "Wavevectors q are in the reciprocal axes of the conventional cell.", "The remaining notes are on the crystal's structure and ground state.", "The gap of an oxide of Zn, Cd, In or tetravalent Sn in r²SCAN is often half the real one."], "caution": "Some of these results are doubtful; see the notes after them.", "structure": {"cell": {"a": 10.415, "b": 5.986, "c": 10.404, "beta": 113.13}, "sites": [["Ba", "4c", 0.25, 0.25, 0], ["Ba", "4e", 0, 0.2306, 0.25], ["In", "8f", 0.1385, 0.2297, 0.6383], ["O", "4a", 0, 0, 0], ["O", "4d", 0.25, 0.25, 0.5], ["O", "4e", 0, 0.7479, 0.25], ["O", "8f", 0.2011, 0.445, 0.2052]], "relaxed_in": "r²SCAN", "starting_structure": "a calculated one from the Materials Project"}, "values": {"has_imaginary_modes": null, "highest_frequency_cm-1": 666, "optical_frequencies_at_gamma_cm-1": [-11, 15, 63, 63, 75, 82, 84, 87, 94, 97, 102, 117, 117, 121, 137, 144, 147, 148, 162, 165, 172, 174, 192, 201, 202, 210, 211, 212, 212, 215, 238, 238, 275, 296, 302, 304, 312, 320, 326, 342, 346, 393, 453, 455, 494, 555, 558, 590, 641, 655, 656], "highest_longitudinal_frequency_at_gamma_cm-1": 666, "frequencies_at_zone_boundary_cm-1": {"q = (0, 0, 1/2)": [34, 34, 41, 41, 68, 68, 75, 75, 84, 84, 90, 90, 100, 100, 114, 114, 121, 121, 145, 145, 149, 149, 176, 176, 182, 182, 197, 197, 211, 211, 219, 219, 228, 228, 284, 284, 295, 295, 317, 317, 333, 333, 378, 378, 395, 395, 497, 497, 556, 556, 637, 637, 656, 656], "q = (1, 0, 0)": [38, 53, 61, 63, 64, 71, 75, 82, 83, 84, 86, 100, 107, 108, 122, 129, 137, 138, 147, 158, 170, 170, 173, 175, 178, 181, 191, 192, 206, 214, 220, 228, 259, 269, 274, 281, 284, 293, 296, 305, 346, 348, 397, 400, 447, 463, 486, 538, 559, 568, 592, 639, 648, 655], "q = (1/2, 1/2, 0)": [44, 53, 60, 63, 71, 75, 77, 81, 84, 91, 95, 97, 103, 110, 118, 122, 126, 138, 140, 146, 154, 154, 178, 184, 190, 195, 197, 204, 217, 219, 222, 227, 235, 261, 265, 274, 291, 296, 302, 307, 367, 369, 373, 383, 399, 456, 473, 488, 579, 581, 626, 630, 648, 652], "q = (1/2, 1/2, 1/2)": [50, 58, 60, 65, 73, 76, 78, 79, 82, 86, 94, 99, 103, 105, 117, 127, 132, 136, 143, 146, 159, 160, 165, 172, 182, 196, 203, 206, 209, 216, 226, 226, 239, 262, 271, 273, 289, 296, 301, 308, 360, 370, 378, 384, 400, 455, 469, 494, 580, 580, 618, 631, 651, 654], "q = (1, 0, 1/2)": [57, 57, 66, 66, 69, 69, 80, 80, 86, 86, 93, 93, 105, 105, 121, 121, 134, 134, 155, 155, 167, 167, 178, 178, 184, 184, 190, 190, 216, 216, 225, 225, 262, 262, 281, 281, 283, 283, 301, 301, 352, 352, 394, 394, 470, 470, 498, 498, 561, 561, 623, 623, 651, 651]}, "dispersion_cm-1": {"(ζ, 0, 0)": {"ζ = 0": [0, 0, 0, 12, 15, 63, 69, 75, 82, 84, 87, 94, 97, 102, 117, 121, 122, 144, 145, 147, 148, 162, 165, 172, 174, 192, 201, 202, 210, 212, 212, 213, 232, 238, 273, 275, 296, 302, 307, 320, 326, 342, 346, 385, 393, 453, 455, 513, 555, 558, 632, 641, 655, 656], "ζ = 1/2*": [29, 42, 50, 51, 63, 73, 74, 77, 80, 87, 95, 96, 97, 109, 118, 125, 128, 133, 143, 149, 154, 168, 169, 171, 183, 191, 192, 198, 207, 207, 222, 226, 244, 250, 275, 287, 288, 292, 303, 316, 332, 351, 380, 391, 396, 468, 493, 501, 557, 559, 625, 635, 652, 657], "ζ = 1": [38, 53, 61, 63, 64, 71, 75, 82, 83, 84, 86, 100, 107, 108, 122, 129, 137, 138, 147, 158, 170, 170, 173, 175, 178, 181, 191, 192, 206, 214, 220, 228, 259, 269, 274, 281, 284, 293, 296, 305, 346, 348, 397, 400, 447, 463, 486, 538, 559, 568, 592, 639, 648, 655]}, "(0, ζ, 0)": {"ζ = 0": [-11, 0, 0, 0, 17, 63, 66, 76, 82, 84, 94, 97, 102, 104, 117, 121, 127, 137, 145, 147, 148, 162, 165, 174, 175, 192, 202, 204, 211, 212, 212, 215, 238, 238, 248, 296, 302, 304, 313, 319, 326, 339, 343, 346, 393, 455, 455, 494, 558, 590, 599, 655, 656, 666], "ζ = 1/2*": [46, 59, 61, 67, 74, 75, 77, 82, 83, 89, 92, 97, 103, 114, 114, 125, 130, 133, 134, 145, 153, 173, 179, 180, 187, 190, 195, 207, 207, 220, 228, 233, 240, 258, 259, 274, 288, 299, 299, 307, 356, 372, 375, 387, 411, 453, 458, 492, 581, 581, 626, 627, 649, 653], "ζ = 1": [38, 53, 61, 63, 64, 71, 75, 82, 83, 84, 86, 100, 107, 108, 122, 129, 137, 138, 147, 158, 170, 170, 173, 175, 178, 181, 191, 192, 206, 214, 220, 228, 259, 269, 274, 281, 284, 293, 296, 305, 346, 348, 397, 400, 447, 463, 486, 538, 559, 568, 592, 639, 648, 655]}, "(0, 0, ζ)": {"ζ = 0": [-8, 0, 0, 0, 15, 63, 63, 75, 82, 84, 87, 94, 101, 104, 117, 121, 124, 140, 144, 147, 149, 162, 165, 172, 174, 192, 201, 202, 210, 212, 212, 215, 225, 238, 275, 280, 296, 302, 312, 320, 326, 341, 346, 381, 393, 453, 455, 510, 555, 558, 634, 641, 655, 656], "ζ = 1/4*": [21, 21, 31, 39, 45, 62, 65, 76, 79, 82, 91, 96, 99, 106, 114, 117, 128, 129, 140, 147, 149, 157, 167, 171, 183, 189, 196, 200, 210, 212, 215, 219, 224, 235, 278, 286, 292, 301, 314, 319, 327, 341, 353, 385, 391, 423, 479, 507, 555, 557, 635, 640, 655, 656], "ζ = 1/2": [34, 34, 41, 41, 68, 68, 75, 75, 84, 84, 90, 90, 100, 100, 114, 114, 121, 121, 145, 145, 149, 149, 176, 176, 182, 182, 197, 197, 211, 211, 219, 219, 228, 228, 284, 284, 295, 295, 317, 317, 333, 333, 378, 378, 395, 395, 497, 497, 556, 556, 637, 637, 656, 656]}}, "density_of_states": {"bin_width_cm-1": 40, "percent_of_modes": [1, 13, 14, 12, 11, 10, 5, 8, 2, 6, 1, 2, 3, 1, 3, 3, 4], "percent_imaginary": "<0.1"}, "mean_frequency_cm-1": null, "zero_point_energy_meV_per_atom": null, "vibrational_entropy_J_per_K_mol_atoms": null, "isochoric_heat_capacity_J_per_K_mol_atoms": null}, "ground_state": {"method": "r²SCAN", "program": "our DFT code", "energy_above_hull_meV_per_atom": 34, "magnetic_order": "none"}, "notes_on_the_results": {"notes": ["It isn't settled whether any mode is imaginary. The lowest calculated mode is 11i cm⁻¹ at Γ. That mode's stiffness is within the calculation's noise of zero. It has 59% of its kinetic energy on O and 36% on Ba. O moves furthest.", "The sums over the modes don't count as values, since they need every mode to be real, which is in doubt. With every imaginary mode taken as a real one of the same size, the sums over the zone give a mean frequency of 249 cm⁻¹, a zero-point energy of 46.3 meV per atom, and at 298 K an entropy of 28.6 and a heat capacity of 21.5 J/(K·mol of atoms).", "The remaining notes are on the crystal's structure and ground state.", "Another structure of this formula, one from the Materials Project in space group Ima2, lies 33 meV per atom below the crystal."]}, "run_times": {"this_property": ["Our DFT code, r²SCAN single point, 140 runs: from 11 s (18 atoms, 120 k-points) to 51 s (36 atoms, 60 k-points) on 16 vCPUs, summing to 73 min.", "Our DFT code, r²SCAN DFPT permittivity and Born charges with their ground state (18 atoms, 81 k-points, further k-points of its own for the field's response): 1.7 min on 16 vCPUs (AMD EPYC).", "phonopy, phonon spectrum and thermal properties from given force constants (18 atoms): 8 s on 4 vCPUs (AMD EPYC).", "phonopy, phonon density of states from given force constants (18 atoms): 4 s on 4 vCPUs (AMD EPYC).", "phonopy, phonon dispersion from given force constants (18 atoms): 2 s on 4 vCPUs (AMD EPYC).", "Together these used 20 vCPU-hours."]}}